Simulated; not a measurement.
{"material": "amorphous GaNbO₄ on GaN", "family": "amorphous insulators on GaN and silicon carbide", "design": {"channel": "GaN", "host": "Nb", "guest": "Ga", "share": 0.5, "nitrogen": 0}, "what": "one periodic stack of amorphous GaNbO₄ and GaN(0001), with two interfaces", "formula": "Ga139Nb19H18N120O85", "method": "Quenched from the melt with the learned potential PET-MAD, and partly relaxed in r²SCAN with the channel's inner planes held. The barriers use this stack's line-up, HSE06 edges for the channel, and dielectric-dependent PBE0 edges for the vibrating glass. The channel is two mirrored halves, whose backs are capped with hydrogen and face each other across a gap.", "check_against_measurements": {"summary": "Barriers for holes were compared with 18 photoemission values from three groups, mostly of simple oxides on GaN. A change of insulator within one group's values was 0.63 eV off, against 1.03 eV for predicting no change, but among the metal oxides alone it was hardly better than predicting no change. Barriers for electrons failed the same check (1.6 eV off, no better than no change), and oxynitrides, the interface's own dipole and the other properties are unchecked.", "properties": {"barrier for holes": {"bar": "missed, with an error in a change of 0.63 eV, where 0.5 was allowed and predicting no change gives 1.03", "least_change_taken_as_resolved": "0.65 eV"}}, "failed": {"barrier for electrons": "an error in a change of 1.63 eV, against a bar of 0.50 and 1.60 for predicting no change"}}, "known_limit": "Against 12 measured cases on GaN and SiC, ten of this method's conduction edges were within about 0.8 eV, as often high as low. MgO's was about 3 eV too low, and that of an oxide of Al and Ti 1.5 eV too high. So a change in the barrier for electrons between insulators was no better than predicting none.", "caveats": ["By our own rule, a cell is partly crystallised if its cations' strongest Bragg peak is over half a perfect crystal's. Glassy ones have 0.15 to 0.4 of it, and some lie between.", "The hybrid's gaps of these glasses can miss those of real films by about 2 eV either way. Silica's is 9.9 eV against a measured 8.9 (Afanas'ev and Stesmans, 2000), and MgO's barriers on GaN are 2.3 eV for holes and 0.1 for electrons, against a measured 1.2 and 2.8 (Supardan and colleagues, 2019)."], "against_photoemission": "This very pair wasn't compared. In the check's Ga₂O₃ on GaN, the insulator's conduction edge over the channel's valence edge is 0.38 eV below one group's measured value, and the barrier for holes is within 0.1 eV of one group's measured value. This design may miss by another amount.", "quench_ps": 14.1, "partly_crystallised": false, "strongest_bragg_peak_of_the_cations": 0.311, "barriers_ev": {"electrons": 1.247, "holes": 1.232}, "r2scan_gap_at_one_k_point_ev": 2.104, "largest_force_left_ev_angstrom": 0.057, "structure_from_learned_potential": {"lattice_angstrom": [[9.567, 5.524, 0.0], [-9.567, 5.524, 0.0], [0.0, 0.0, 51.332]], "sites_fractional": [["Ga", 0.9975, 0.5017, 0.5459], ["Ga", 0.1734, 0.8351, 0.5461], ["Ga", 0.9963, 0.997, 0.5468], ["Ga", 0.1669, 0.3294, 0.5458], ["Ga", 0.341, 0.6638, 0.5479], ["Ga", 0.3333, 0.1656, 0.5459], ["Ga", 0.501, 0.5004, 0.5472], ["Ga", 0.6563, 0.8265, 0.5456], ["Ga", 0.5025, 0.003, 0.5479], ["Ga", 0.6665, 0.3343, 0.5468], ["Ga", 0.8305, 0.6651, 0.5447], ["Ga", 0.8316, 0.165, 0.547], ["N", 0.1688, 0.6656, 0.5345], ["N", 0.3363, 0.0015, 0.5339], ["N", 0.1656, 0.1623, 0.5336], ["N", 0.3343, 0.4965, 0.5341], ["N", 0.494, 0.8371, 0.5332], ["N", 0.5007, 0.333, 0.5341], ["N", 0.6646, 0.6645, 0.533], ["N", 0.8259, 0.9959, 0.5343], ["N", 0.668, 0.1686, 0.5346], ["N", 0.8311, 0.4979, 0.5331], ["N", 0.0022, 0.8314, 0.5349], ["N", 0.9994, 0.3332, 0.535], ["Ga", 0.1676, 0.6666, 0.4965], ["Ga", 0.3344, 0.0002, 0.4961], ["Ga", 0.1669, 0.166, 0.4959], ["Ga", 0.3339, 0.5001, 0.4962], ["Ga", 0.4985, 0.834, 0.4959], ["Ga", 0.5004, 0.3336, 0.4962], ["Ga", 0.6657, 0.666, 0.4956], ["Ga", 0.8319, 0.9993, 0.4962], ["Ga", 0.6665, 0.1666, 0.4964], ["Ga", 0.8328, 0.4991, 0.4956], ["Ga", 0.0008, 0.8334, 0.4963], ["Ga", 0.9998, 0.3334, 0.4964], ["N", 0.0, 0.5, 0.4835], ["N", 0.1667, 0.8333, 0.4835], ["N", 0.0, 0.0, 0.4835], ["N", 0.1667, 0.3333, 0.4835], ["N", 0.3333, 0.6667, 0.4835], ["N", 0.3333, 0.1667, 0.4835], ["N", 0.5, 0.5, 0.4835], ["N", 0.6667, 0.8333, 0.4835], ["N", 0.5, 0.0, 0.4835], ["N", 0.6667, 0.3333, 0.4835], ["N", 0.8333, 0.6667, 0.4835], ["N", 0.8333, 0.1667, 0.4835], ["Ga", 0.0, 0.5, 0.4454], ["Ga", 0.1667, 0.8333, 0.4454], ["Ga", 0.0, 0.0, 0.4454], ["Ga", 0.1667, 0.3333, 0.4454], ["Ga", 0.3333, 0.6667, 0.4454], ["Ga", 0.3333, 0.1667, 0.4454], ["Ga", 0.5, 0.5, 0.4454], ["Ga", 0.6667, 0.8333, 0.4454], ["Ga", 0.5, 0.0, 0.4454], ["Ga", 0.6667, 0.3333, 0.4454], ["Ga", 0.8333, 0.6667, 0.4454], ["Ga", 0.8333, 0.1667, 0.4454], ["N", 0.1667, 0.6667, 0.4329], ["N", 0.3333, 1.0, 0.4329], ["N", 0.1667, 0.1667, 0.4329], ["N", 0.3333, 0.5, 0.4329], ["N", 0.5, 0.8333, 0.4329], ["N", 0.5, 0.3333, 0.4329], ["N", 0.6667, 0.6667, 0.4329], ["N", 0.8333, 1.0, 0.4329], ["N", 0.6667, 0.1667, 0.4329], ["N", 0.8333, 0.5, 0.4329], ["N", 0.0, 0.8333, 0.4329], ["N", 1.0, 0.3333, 0.4329], ["Ga", 0.1667, 0.6667, 0.3948], ["Ga", 0.3333, 1.0, 0.3948], ["Ga", 0.1667, 0.1667, 0.3948], ["Ga", 0.3333, 0.5, 0.3948], ["Ga", 0.5, 0.8333, 0.3948], ["Ga", 0.5, 0.3333, 0.3948], ["Ga", 0.6667, 0.6667, 0.3948], ["Ga", 0.8333, 1.0, 0.3948], ["Ga", 0.6667, 0.1667, 0.3948], ["Ga", 0.8333, 0.5, 0.3948], ["Ga", 0.0, 0.8333, 0.3948], ["Ga", 1.0, 0.3333, 0.3948], ["N", 0.0, 0.5, 0.3823], ["N", 0.1667, 0.8333, 0.3823], ["N", 0.0, 0.0, 0.3823], ["N", 0.1667, 0.3333, 0.3823], ["N", 0.3333, 0.6667, 0.3823], ["N", 0.3333, 0.1667, 0.3823], ["N", 0.5, 0.5, 0.3823], ["N", 0.6667, 0.8333, 0.3823], ["N", 0.5, 0.0, 0.3823], ["N", 0.6667, 0.3333, 0.3823], ["N", 0.8333, 0.6667, 0.3823], ["N", 0.8333, 0.1667, 0.3823], ["Ga", 0.0, 0.5, 0.3442], ["Ga", 0.1667, 0.8333, 0.3442], ["Ga", 0.0, 0.0, 0.3442], ["Ga", 0.1667, 0.3333, 0.3442], ["Ga", 0.3333, 0.6667, 0.3442], ["Ga", 0.3333, 0.1667, 0.3442], ["Ga", 0.5, 0.5, 0.3442], ["Ga", 0.6667, 0.8333, 0.3442], ["Ga", 0.5, 0.0, 0.3442], ["Ga", 0.6667, 0.3333, 0.3442], ["Ga", 0.8333, 0.6667, 0.3442], ["Ga", 0.8333, 0.1667, 0.3442], ["N", 0.1667, 0.6667, 0.3317], ["N", 0.3333, 1.0, 0.3317], ["N", 0.1667, 0.1667, 0.3317], ["N", 0.3333, 0.5, 0.3317], ["N", 0.5, 0.8333, 0.3317], ["N", 0.5, 0.3333, 0.3317], ["N", 0.6667, 0.6667, 0.3317], ["N", 0.8333, 1.0, 0.3317], ["N", 0.6667, 0.1667, 0.3317], ["N", 0.8333, 0.5, 0.3317], ["N", 0.0, 0.8333, 0.3317], ["N", 1.0, 0.3333, 0.3317], ["H", 0.3333, 1.0, 0.3119], ["H", 0.1667, 0.1667, 0.3119], ["H", 0.3333, 0.5, 0.3119], ["H", 0.5, 0.8333, 0.3119], ["H", 0.6667, 0.6667, 0.3119], ["H", 0.6667, 0.1667, 0.3119], ["H", 0.8333, 0.5, 0.3119], ["H", 0.0, 0.8333, 0.3119], ["H", 1.0, 0.3333, 0.3119], ["Ga", 0.0055, 0.5061, 0.9999], ["Ga", 0.167, 0.8391, 1.0], ["Ga", 0.0008, 0.0002, 0.9996], ["Ga", 0.1654, 0.333, 0.0008], ["Ga", 0.336, 0.6712, 0.0012], ["Ga", 0.3355, 0.1758, 0.9985], ["Ga", 0.5087, 0.5056, 0.9996], ["Ga", 0.669, 0.8376, 0.0021], ["Ga", 0.5018, 0.002, 0.002], ["Ga", 0.6651, 0.3295, 0.9974], ["Ga", 0.8352, 0.6663, 0.0033], ["Ga", 0.8351, 0.171, 0.9997], ["N", 0.1694, 0.6727, 0.0128], ["N", 0.334, 0.0071, 0.0114], ["N", 0.1658, 0.1664, 0.0125], ["N", 0.3371, 0.5019, 0.0112], ["N", 0.5008, 0.8344, 0.0142], ["N", 0.5033, 0.3376, 0.0118], ["N", 0.6699, 0.671, 0.0135], ["N", 0.8374, 0.0055, 0.0121], ["N", 0.6694, 0.1686, 0.0131], ["N", 0.8333, 0.4959, 0.0119], ["N", 0.0016, 0.8361, 0.0136], ["N", 0.0011, 0.3375, 0.0126], ["Ga", 0.1666, 0.6674, 0.0506], ["Ga", 0.3331, 0.0014, 0.0501], ["Ga", 0.1667, 0.1661, 0.0504], ["Ga", 0.3342, 0.5002, 0.0502], ["Ga", 0.5, 0.8335, 0.0514], ["Ga", 0.5009, 0.3336, 0.0499], ["Ga", 0.6665, 0.6669, 0.0512], ["Ga", 0.8346, 0.0015, 0.0504], ["Ga", 0.6677, 0.1677, 0.0506], ["Ga", 0.8328, 0.4977, 0.0502], ["Ga", 0.0009, 0.8344, 0.0511], ["Ga", 0.9998, 0.3337, 0.0505], ["N", 0.0, 0.5, 0.0631], ["N", 0.1667, 0.8333, 0.0631], ["N", 0.0, 0.0, 0.0631], ["N", 0.1667, 0.3333, 0.0631], ["N", 0.3333, 0.6667, 0.0631], ["N", 0.3333, 0.1667, 0.0631], ["N", 0.5, 0.5, 0.0631], ["N", 0.6667, 0.8333, 0.0631], ["N", 0.5, 0.0, 0.0631], ["N", 0.6667, 0.3333, 0.0631], ["N", 0.8333, 0.6667, 0.0631], ["N", 0.8333, 0.1667, 0.0631], ["Ga", 0.0, 0.5, 0.1012], ["Ga", 0.1667, 0.8333, 0.1012], ["Ga", 0.0, 0.0, 0.1012], ["Ga", 0.1667, 0.3333, 0.1012], ["Ga", 0.3333, 0.6667, 0.1012], ["Ga", 0.3333, 0.1667, 0.1012], ["Ga", 0.5, 0.5, 0.1012], ["Ga", 0.6667, 0.8333, 0.1012], ["Ga", 0.5, 0.0, 0.1012], ["Ga", 0.6667, 0.3333, 0.1012], ["Ga", 0.8333, 0.6667, 0.1012], ["Ga", 0.8333, 0.1667, 0.1012], ["N", 0.1667, 0.6667, 0.1137], ["N", 0.3333, 1.0, 0.1137], ["N", 0.1667, 0.1667, 0.1137], ["N", 0.3333, 0.5, 0.1137], ["N", 0.5, 0.8333, 0.1137], ["N", 0.5, 0.3333, 0.1137], ["N", 0.6667, 0.6667, 0.1137], ["N", 0.8333, 1.0, 0.1137], ["N", 0.6667, 0.1667, 0.1137], ["N", 0.8333, 0.5, 0.1137], ["N", 0.0, 0.8333, 0.1137], ["N", 1.0, 0.3333, 0.1137], ["Ga", 0.1667, 0.6667, 0.1518], ["Ga", 0.3333, 1.0, 0.1518], ["Ga", 0.1667, 0.1667, 0.1518], ["Ga", 0.3333, 0.5, 0.1518], ["Ga", 0.5, 0.8333, 0.1518], ["Ga", 0.5, 0.3333, 0.1518], ["Ga", 0.6667, 0.6667, 0.1518], ["Ga", 0.8333, 1.0, 0.1518], ["Ga", 0.6667, 0.1667, 0.1518], ["Ga", 0.8333, 0.5, 0.1518], ["Ga", 0.0, 0.8333, 0.1518], ["Ga", 1.0, 0.3333, 0.1518], ["N", 0.0, 0.5, 0.1643], ["N", 0.1667, 0.8333, 0.1643], ["N", 0.0, 0.0, 0.1643], ["N", 0.1667, 0.3333, 0.1643], ["N", 0.3333, 0.6667, 0.1643], ["N", 0.3333, 0.1667, 0.1643], ["N", 0.5, 0.5, 0.1643], ["N", 0.6667, 0.8333, 0.1643], ["N", 0.5, 0.0, 0.1643], ["N", 0.6667, 0.3333, 0.1643], ["N", 0.8333, 0.6667, 0.1643], ["N", 0.8333, 0.1667, 0.1643], ["Ga", 0.0, 0.5, 0.2024], ["Ga", 0.1667, 0.8333, 0.2024], ["Ga", 0.0, 0.0, 0.2024], ["Ga", 0.1667, 0.3333, 0.2024], ["Ga", 0.3333, 0.6667, 0.2024], ["Ga", 0.3333, 0.1667, 0.2024], ["Ga", 0.5, 0.5, 0.2024], ["Ga", 0.6667, 0.8333, 0.2024], ["Ga", 0.5, 0.0, 0.2024], ["Ga", 0.6667, 0.3333, 0.2024], ["Ga", 0.8333, 0.6667, 0.2024], ["Ga", 0.8333, 0.1667, 0.2024], ["N", 0.1667, 0.6667, 0.2149], ["N", 0.3333, 1.0, 0.2149], ["N", 0.1667, 0.1667, 0.2149], ["N", 0.3333, 0.5, 0.2149], ["N", 0.5, 0.8333, 0.2149], ["N", 0.5, 0.3333, 0.2149], ["N", 0.6667, 0.6667, 0.2149], ["N", 0.8333, 1.0, 0.2149], ["N", 0.6667, 0.1667, 0.2149], ["N", 0.8333, 0.5, 0.2149], ["N", 0.0, 0.8333, 0.2149], ["N", 1.0, 0.3333, 0.2149], ["H", 0.3333, 1.0, 0.2347], ["H", 0.1667, 0.1667, 0.2347], ["H", 0.3333, 0.5, 0.2347], ["H", 0.5, 0.8333, 0.2347], ["H", 0.6667, 0.6667, 0.2347], ["H", 0.6667, 0.1667, 0.2347], ["H", 0.8333, 0.5, 0.2347], ["H", 0.0, 0.8333, 0.2347], ["H", 1.0, 0.3333, 0.2347], ["Nb", 0.4648, 0.311, 0.6061], ["O", 0.0288, 0.8655, 0.6699], ["O", 0.5726, 0.5975, 0.8664], ["O", 0.8253, 0.3625, 0.6245], ["Nb", 0.0162, 0.4225, 0.6507], ["O", 0.9246, 0.2571, 0.6678], ["O", 0.343, 0.4842, 0.8259], ["O", 0.9977, 0.4825, 0.881], ["O", 0.5595, 0.5377, 0.9641], ["O", 0.012, 0.6732, 0.9229], ["O", 0.166, 0.1431, 0.9158], ["Ga", 0.3505, 0.9989, 0.6031], ["O", 0.704, 0.9248, 0.7312], ["O", 0.5297, 0.7039, 0.9221], ["Nb", 0.5163, 0.8346, 0.9449], ["O", 0.2633, 0.8345, 0.872], ["Ga", 0.245, 0.4422, 0.6035], ["O", 0.3878, 0.5649, 0.6248], ["Ga", 0.2712, 0.3648, 0.6813], ["O", 0.6506, 0.8385, 0.9665], ["O", 0.2236, 0.8388, 0.5821], ["O", 0.2863, 0.7794, 0.7985], ["O", 0.0852, 0.8068, 0.832], ["Ga", 0.1279, 0.1116, 0.8806], ["O", 0.4496, 0.4483, 0.6684], ["Ga", 0.6753, 0.514, 0.8544], ["O", 0.5252, 0.0271, 0.5845], ["O", 0.5145, 0.1677, 0.6216], ["O", 0.59, 0.0234, 0.6904], ["O", 0.317, 0.2204, 0.9641], ["Nb", 0.0879, 0.7565, 0.6531], ["O", 0.8332, 0.1702, 0.5841], ["Ga", 0.7546, 0.7982, 0.7441], ["O", 0.2941, 0.5034, 0.8757], ["O", 0.9875, 0.9615, 0.9638], ["Nb", 0.3457, 0.6967, 0.6526], ["O", 0.7442, 0.6586, 0.675], ["O", 0.4354, 0.8202, 0.6247], ["O", 0.0723, 0.3639, 0.6211], ["Nb", 0.7154, 0.7455, 0.8136], ["O", 0.4591, 0.4347, 0.5819], ["O", 0.2975, 0.6822, 0.8402], ["O", 0.5883, 0.6299, 0.7342], ["Ga", 0.1772, 0.6956, 0.9486], ["O", 0.1691, 0.1821, 0.674], ["O", 0.8519, 0.3632, 0.924], ["Nb", 0.4107, 0.9142, 0.894], ["O", 0.8499, 0.6622, 0.9675], ["O", 0.5099, 0.7212, 0.6698], ["O", 0.9759, 0.5391, 0.5816], ["Ga", 0.8765, 0.829, 0.6905], ["O", 0.4103, 0.4218, 0.9207], ["Ga", 0.9879, 0.3465, 0.9468], ["O", 0.342, 0.7021, 0.9652], ["O", 0.8509, 0.6171, 0.8701], ["Nb", 0.8809, 0.5148, 0.9037], ["O", 0.2541, 0.584, 0.5804], ["Nb", 0.6071, 0.8849, 0.7002], ["Nb", 0.8141, 0.5298, 0.605], ["Ga", 0.5267, 0.7366, 0.6077], ["O", 0.3226, 0.7999, 0.9238], ["O", 0.1049, 0.4783, 0.8003], ["O", 0.6725, 0.3399, 0.5839], ["O", 0.8357, 0.1922, 0.9631], ["Nb", 0.9491, 0.8022, 0.945], ["O", 0.0862, 0.2485, 0.8669], ["Nb", 0.4523, 0.6641, 0.8579], ["O", 0.2047, 0.4929, 0.6662], ["O", 0.0398, 0.9275, 0.8822], ["O", 0.9491, 0.6807, 0.624], ["O", 0.1553, 0.2907, 0.5814], ["Ga", 0.9612, 0.7989, 0.8573], ["O", 0.9942, 0.0817, 0.6316], ["Ga", 0.6592, 0.1559, 0.9489], ["O", 0.5083, 0.8336, 0.8755], ["Nb", 0.2778, 0.596, 0.8035], ["O", 0.3917, 0.0343, 0.8345], ["O", 0.2961, 0.2122, 0.8601], ["O", 0.3586, 0.1497, 0.5818], ["O", 0.6659, 0.7437, 0.6274], ["O", 0.4477, 0.0944, 0.8898], ["Ga", 0.2645, 0.3554, 0.8513], ["O", 0.6134, 0.3333, 0.8563], ["Ga", 0.8643, 0.0769, 0.6553], ["O", 0.7848, 0.6266, 0.5796], ["O", 0.3068, 0.2602, 0.6248], ["Ga", 0.1668, 0.0956, 0.6439], ["O", 0.4236, 0.7435, 0.7169], ["O", 0.214, 0.9595, 0.6309], ["O", 0.6941, 0.4916, 0.913], ["Ga", 0.9882, 0.1444, 0.5977], ["O", 0.1427, 0.8256, 0.9638], ["Nb", 0.6895, 0.1773, 0.6093], ["O", 0.6334, 0.4733, 0.6257], ["O", 0.595, 0.0038, 0.9225], ["Ga", 0.1532, 0.6593, 0.5945], ["Ga", 0.1035, 0.4026, 0.8867], ["O", 0.8561, 0.8506, 0.8363], ["O", 0.5188, 0.9941, 0.9669], ["Nb", 0.4071, 0.5892, 0.7345], ["Nb", 0.5973, 0.5743, 0.9295], ["O", 0.1136, 0.3637, 0.9207], ["O", 0.9714, 0.9936, 0.5811], ["O", 0.7284, 0.0766, 0.6322], ["O", 0.6355, 0.2924, 0.9628], ["O", 0.7928, 0.935, 0.6791], ["O", 0.5414, 0.73, 0.5735], ["O", 0.0491, 0.5194, 0.9637], ["O", 0.1334, 0.3146, 0.9654], ["O", 0.1604, 0.6364, 0.6293], ["O", 0.6897, 0.5718, 0.8195], ["O", 0.8955, 0.8177, 0.7242], ["Nb", 0.2649, 0.8435, 0.8317], ["Nb", 0.2483, 0.288, 0.9384], ["O", 0.2943, 0.4304, 0.7149], ["O", 0.794, 0.7551, 0.9248], ["O", 0.9899, 0.5729, 0.6671], ["O", 0.2658, 0.7924, 0.6687], ["Nb", 0.6009, 0.5982, 0.6525], ["Ga", 0.4481, 0.1801, 0.8585], ["O", 0.5508, 0.7462, 0.8244], ["O", 0.3552, 0.5859, 0.7694], ["O", 0.7601, 0.7982, 0.7791]]}, "structure_after_r2scan": {"lattice_angstrom": [[9.567, 5.524, 0.0], [-9.567, 5.524, 0.0], [0.0, 0.0, 51.332]], "sites_fractional": [["Ga", 0.998, 0.5029, 0.5461], ["Ga", 0.1744, 0.8373, 0.5462], ["Ga", 0.9975, 0.9986, 0.5469], ["Ga", 0.1687, 0.3308, 0.5457], ["Ga", 0.3385, 0.6646, 0.547], ["Ga", 0.335, 0.1666, 0.5462], ["Ga", 0.5022, 0.5017, 0.5471], ["Ga", 0.6581, 0.828, 0.5459], ["Ga", 0.5042, 0.0038, 0.548], ["Ga", 0.6676, 0.3354, 0.5468], ["Ga", 0.8314, 0.6668, 0.5445], ["Ga", 0.8331, 0.1664, 0.547], ["N", 0.1683, 0.667, 0.5343], ["N", 0.3381, 0.0027, 0.534], ["N", 0.1675, 0.1639, 0.5337], ["N", 0.3354, 0.4982, 0.534], ["N", 0.4948, 0.8369, 0.5334], ["N", 0.5017, 0.3339, 0.5341], ["N", 0.6653, 0.6654, 0.533], ["N", 0.8272, 0.9973, 0.5344], ["N", 0.6694, 0.1698, 0.5347], ["N", 0.832, 0.4992, 0.5332], ["N", 0.0033, 0.8332, 0.5349], ["N", 0.0007, 0.3348, 0.5351], ["Ga", 0.1672, 0.6669, 0.4963], ["Ga", 0.3347, 0.0005, 0.4961], ["Ga", 0.1671, 0.1661, 0.4959], ["Ga", 0.3341, 0.5001, 0.4961], ["Ga", 0.4988, 0.8342, 0.4959], ["Ga", 0.5004, 0.3336, 0.4962], ["Ga", 0.6657, 0.6661, 0.4955], ["Ga", 0.832, 0.9995, 0.4963], ["Ga", 0.6667, 0.1668, 0.4964], ["Ga", 0.8328, 0.4993, 0.4956], ["Ga", 0.001, 0.8337, 0.4963], ["Ga", 0.9999, 0.3335, 0.4964], ["N", 0.0, 0.5, 0.4835], ["N", 0.1667, 0.8333, 0.4835], ["N", 0.0, 0.0, 0.4835], ["N", 0.1667, 0.3333, 0.4835], ["N", 0.3333, 0.6667, 0.4835], ["N", 0.3333, 0.1667, 0.4835], ["N", 0.5, 0.5, 0.4835], ["N", 0.6667, 0.8333, 0.4835], ["N", 0.5, 0.0, 0.4835], ["N", 0.6667, 0.3333, 0.4835], ["N", 0.8333, 0.6667, 0.4835], ["N", 0.8333, 0.1667, 0.4835], ["Ga", 0.0, 0.5, 0.4454], ["Ga", 0.1667, 0.8333, 0.4454], ["Ga", 0.0, 0.0, 0.4454], ["Ga", 0.1667, 0.3333, 0.4454], ["Ga", 0.3333, 0.6667, 0.4454], ["Ga", 0.3333, 0.1667, 0.4454], ["Ga", 0.5, 0.5, 0.4454], ["Ga", 0.6667, 0.8333, 0.4454], ["Ga", 0.5, 0.0, 0.4454], ["Ga", 0.6667, 0.3333, 0.4454], ["Ga", 0.8333, 0.6667, 0.4454], ["Ga", 0.8333, 0.1667, 0.4454], ["N", 0.1667, 0.6667, 0.4329], ["N", 0.3333, 1.0, 0.4329], ["N", 0.1667, 0.1667, 0.4329], ["N", 0.3333, 0.5, 0.4329], ["N", 0.5, 0.8333, 0.4329], ["N", 0.5, 0.3333, 0.4329], ["N", 0.6667, 0.6667, 0.4329], ["N", 0.8333, 1.0, 0.4329], ["N", 0.6667, 0.1667, 0.4329], ["N", 0.8333, 0.5, 0.4329], ["N", 0.0, 0.8333, 0.4329], ["N", 1.0, 0.3333, 0.4329], ["Ga", 0.1667, 0.6667, 0.3948], ["Ga", 0.3333, 1.0, 0.3948], ["Ga", 0.1667, 0.1667, 0.3948], ["Ga", 0.3333, 0.5, 0.3948], ["Ga", 0.5, 0.8333, 0.3948], ["Ga", 0.5, 0.3333, 0.3948], ["Ga", 0.6667, 0.6667, 0.3948], ["Ga", 0.8333, 1.0, 0.3948], ["Ga", 0.6667, 0.1667, 0.3948], ["Ga", 0.8333, 0.5, 0.3948], ["Ga", 0.0, 0.8333, 0.3948], ["Ga", 1.0, 0.3333, 0.3948], ["N", 0.0, 0.5, 0.3823], ["N", 0.1667, 0.8333, 0.3823], ["N", 0.0, 0.0, 0.3823], ["N", 0.1667, 0.3333, 0.3823], ["N", 0.3333, 0.6667, 0.3823], ["N", 0.3333, 0.1667, 0.3823], ["N", 0.5, 0.5, 0.3823], ["N", 0.6667, 0.8333, 0.3823], ["N", 0.5, 0.0, 0.3823], ["N", 0.6667, 0.3333, 0.3823], ["N", 0.8333, 0.6667, 0.3823], ["N", 0.8333, 0.1667, 0.3823], ["Ga", 0.0, 0.5, 0.3442], ["Ga", 0.1667, 0.8333, 0.3442], ["Ga", 0.0, 0.0, 0.3442], ["Ga", 0.1667, 0.3333, 0.3442], ["Ga", 0.3333, 0.6667, 0.3442], ["Ga", 0.3333, 0.1667, 0.3442], ["Ga", 0.5, 0.5, 0.3442], ["Ga", 0.6667, 0.8333, 0.3442], ["Ga", 0.5, 0.0, 0.3442], ["Ga", 0.6667, 0.3333, 0.3442], ["Ga", 0.8333, 0.6667, 0.3442], ["Ga", 0.8333, 0.1667, 0.3442], ["N", 0.1667, 0.6667, 0.3317], ["N", 0.3333, 1.0, 0.3317], ["N", 0.1667, 0.1667, 0.3317], ["N", 0.3333, 0.5, 0.3317], ["N", 0.5, 0.8333, 0.3317], ["N", 0.5, 0.3333, 0.3317], ["N", 0.6667, 0.6667, 0.3317], ["N", 0.8333, 1.0, 0.3317], ["N", 0.6667, 0.1667, 0.3317], ["N", 0.8333, 0.5, 0.3317], ["N", 0.0, 0.8333, 0.3317], ["N", 1.0, 0.3333, 0.3317], ["H", 0.3333, 1.0, 0.3119], ["H", 0.1667, 0.1667, 0.3119], ["H", 0.3333, 0.5, 0.3119], ["H", 0.5, 0.8333, 0.3119], ["H", 0.6667, 0.6667, 0.3119], ["H", 0.6667, 0.1667, 0.3119], ["H", 0.8333, 0.5, 0.3119], ["H", 0.0, 0.8333, 0.3119], ["H", 1.0, 0.3333, 0.3119], ["Ga", 0.0036, 0.5026, 0.9996], ["Ga", 0.1645, 0.8353, 0.9996], ["Ga", 0.9986, 0.9965, 0.9995], ["Ga", 0.1633, 0.3297, 0.0006], ["Ga", 0.3342, 0.6689, 0.001], ["Ga", 0.3332, 0.1726, 0.9984], ["Ga", 0.5071, 0.5028, 0.9994], ["Ga", 0.6666, 0.8349, 0.0019], ["Ga", 0.5001, 0.9993, 0.0015], ["Ga", 0.6626, 0.3261, 0.9975], ["Ga", 0.8337, 0.6637, 0.0033], ["Ga", 0.8326, 0.1679, 0.9997], ["N", 0.1672, 0.6696, 0.0126], ["N", 0.332, 0.0039, 0.0111], ["N", 0.1637, 0.1634, 0.0125], ["N", 0.3354, 0.4993, 0.011], ["N", 0.499, 0.8322, 0.0141], ["N", 0.5011, 0.3348, 0.0118], ["N", 0.6683, 0.6686, 0.0134], ["N", 0.8355, 0.0026, 0.012], ["N", 0.6673, 0.1654, 0.0131], ["N", 0.8318, 0.4932, 0.0119], ["N", 0.0002, 0.8334, 0.0136], ["N", 0.9993, 0.3347, 0.0126], ["Ga", 0.1664, 0.6672, 0.0505], ["Ga", 0.3329, 0.001, 0.0499], ["Ga", 0.1664, 0.1658, 0.0503], ["Ga", 0.334, 0.4999, 0.05], ["Ga", 0.4997, 0.8334, 0.0513], ["Ga", 0.5005, 0.3333, 0.0499], ["Ga", 0.6663, 0.6667, 0.0511], ["Ga", 0.8343, 0.0012, 0.0503], ["Ga", 0.6672, 0.1672, 0.0505], ["Ga", 0.8327, 0.4973, 0.0502], ["Ga", 0.0007, 0.8341, 0.051], ["Ga", 0.9995, 0.3335, 0.0504], ["N", 0.0, 0.5, 0.0631], ["N", 0.1667, 0.8333, 0.0631], ["N", 0.0, 0.0, 0.0631], ["N", 0.1667, 0.3333, 0.0631], ["N", 0.3333, 0.6667, 0.0631], ["N", 0.3333, 0.1667, 0.0631], ["N", 0.5, 0.5, 0.0631], ["N", 0.6667, 0.8333, 0.0631], ["N", 0.5, 0.0, 0.0631], ["N", 0.6667, 0.3333, 0.0631], ["N", 0.8333, 0.6667, 0.0631], ["N", 0.8333, 0.1667, 0.0631], ["Ga", 0.0, 0.5, 0.1012], ["Ga", 0.1667, 0.8333, 0.1012], ["Ga", 0.0, 0.0, 0.1012], ["Ga", 0.1667, 0.3333, 0.1012], ["Ga", 0.3333, 0.6667, 0.1012], ["Ga", 0.3333, 0.1667, 0.1012], ["Ga", 0.5, 0.5, 0.1012], ["Ga", 0.6667, 0.8333, 0.1012], ["Ga", 0.5, 0.0, 0.1012], ["Ga", 0.6667, 0.3333, 0.1012], ["Ga", 0.8333, 0.6667, 0.1012], ["Ga", 0.8333, 0.1667, 0.1012], ["N", 0.1667, 0.6667, 0.1137], ["N", 0.3333, 1.0, 0.1137], ["N", 0.1667, 0.1667, 0.1137], ["N", 0.3333, 0.5, 0.1137], ["N", 0.5, 0.8333, 0.1137], ["N", 0.5, 0.3333, 0.1137], ["N", 0.6667, 0.6667, 0.1137], ["N", 0.8333, 1.0, 0.1137], ["N", 0.6667, 0.1667, 0.1137], ["N", 0.8333, 0.5, 0.1137], ["N", 0.0, 0.8333, 0.1137], ["N", 1.0, 0.3333, 0.1137], ["Ga", 0.1667, 0.6667, 0.1518], ["Ga", 0.3333, 1.0, 0.1518], ["Ga", 0.1667, 0.1667, 0.1518], ["Ga", 0.3333, 0.5, 0.1518], ["Ga", 0.5, 0.8333, 0.1518], ["Ga", 0.5, 0.3333, 0.1518], ["Ga", 0.6667, 0.6667, 0.1518], ["Ga", 0.8333, 1.0, 0.1518], ["Ga", 0.6667, 0.1667, 0.1518], ["Ga", 0.8333, 0.5, 0.1518], ["Ga", 0.0, 0.8333, 0.1518], ["Ga", 1.0, 0.3333, 0.1518], ["N", 0.0, 0.5, 0.1643], ["N", 0.1667, 0.8333, 0.1643], ["N", 0.0, 0.0, 0.1643], ["N", 0.1667, 0.3333, 0.1643], ["N", 0.3333, 0.6667, 0.1643], ["N", 0.3333, 0.1667, 0.1643], ["N", 0.5, 0.5, 0.1643], ["N", 0.6667, 0.8333, 0.1643], ["N", 0.5, 0.0, 0.1643], ["N", 0.6667, 0.3333, 0.1643], ["N", 0.8333, 0.6667, 0.1643], ["N", 0.8333, 0.1667, 0.1643], ["Ga", 0.0, 0.5, 0.2024], ["Ga", 0.1667, 0.8333, 0.2024], ["Ga", 0.0, 0.0, 0.2024], ["Ga", 0.1667, 0.3333, 0.2024], ["Ga", 0.3333, 0.6667, 0.2024], ["Ga", 0.3333, 0.1667, 0.2024], ["Ga", 0.5, 0.5, 0.2024], ["Ga", 0.6667, 0.8333, 0.2024], ["Ga", 0.5, 0.0, 0.2024], ["Ga", 0.6667, 0.3333, 0.2024], ["Ga", 0.8333, 0.6667, 0.2024], ["Ga", 0.8333, 0.1667, 0.2024], ["N", 0.1667, 0.6667, 0.2149], ["N", 0.3333, 1.0, 0.2149], ["N", 0.1667, 0.1667, 0.2149], ["N", 0.3333, 0.5, 0.2149], ["N", 0.5, 0.8333, 0.2149], ["N", 0.5, 0.3333, 0.2149], ["N", 0.6667, 0.6667, 0.2149], ["N", 0.8333, 1.0, 0.2149], ["N", 0.6667, 0.1667, 0.2149], ["N", 0.8333, 0.5, 0.2149], ["N", 0.0, 0.8333, 0.2149], ["N", 1.0, 0.3333, 0.2149], ["H", 0.3333, 1.0, 0.2347], ["H", 0.1667, 0.1667, 0.2347], ["H", 0.3333, 0.5, 0.2347], ["H", 0.5, 0.8333, 0.2347], ["H", 0.6667, 0.6667, 0.2347], ["H", 0.6667, 0.1667, 0.2347], ["H", 0.8333, 0.5, 0.2347], ["H", 0.0, 0.8333, 0.2347], ["H", 1.0, 0.3333, 0.2347], ["Nb", 0.4714, 0.316, 0.6059], ["O", 0.0324, 0.8712, 0.6699], ["O", 0.5572, 0.5755, 0.8647], ["O", 0.831, 0.3695, 0.6247], ["Nb", 0.0205, 0.4307, 0.6504], ["O", 0.9317, 0.2653, 0.6674], ["O", 0.3255, 0.4628, 0.825], ["O", 0.9888, 0.4701, 0.8816], ["O", 0.558, 0.5325, 0.9641], ["O", 0.0027, 0.6606, 0.9228], ["O", 0.1582, 0.1287, 0.9155], ["Ga", 0.3577, 0.002, 0.6031], ["O", 0.704, 0.9231, 0.7314], ["O", 0.5241, 0.6958, 0.9222], ["Nb", 0.5123, 0.8299, 0.9443], ["O", 0.2494, 0.8153, 0.8713], ["Ga", 0.2538, 0.4532, 0.6031], ["O", 0.3952, 0.5765, 0.6247], ["Ga", 0.2754, 0.3706, 0.6805], ["O", 0.6443, 0.8345, 0.9665], ["O", 0.2254, 0.8435, 0.5822], ["O", 0.2551, 0.7502, 0.7976], ["O", 0.0623, 0.7811, 0.8326], ["Ga", 0.1133, 0.0927, 0.8807], ["O", 0.4537, 0.4563, 0.6676], ["Ga", 0.6619, 0.4948, 0.8526], ["O", 0.5302, 0.0306, 0.5845], ["O", 0.5214, 0.1738, 0.6216], ["O", 0.5878, 0.0246, 0.6918], ["O", 0.3105, 0.2105, 0.9639], ["Nb", 0.0932, 0.7635, 0.6533], ["O", 0.838, 0.1762, 0.5843], ["Ga", 0.7555, 0.7965, 0.7442], ["O", 0.2799, 0.483, 0.8745], ["O", 0.9827, 0.9537, 0.9639], ["Nb", 0.3493, 0.7036, 0.6529], ["O", 0.7446, 0.6658, 0.6753], ["O", 0.4366, 0.8303, 0.6248], ["O", 0.0817, 0.3754, 0.6209], ["Nb", 0.708, 0.7336, 0.8129], ["O", 0.4633, 0.4394, 0.582], ["O", 0.2808, 0.6614, 0.8391], ["O", 0.5878, 0.6286, 0.7356], ["Ga", 0.1729, 0.6884, 0.9478], ["O", 0.1744, 0.1873, 0.6736], ["O", 0.8395, 0.3503, 0.9242], ["Nb", 0.4014, 0.8969, 0.8921], ["O", 0.8489, 0.6592, 0.9678], ["O", 0.5128, 0.7275, 0.6696], ["O", 0.9802, 0.5427, 0.5818], ["Ga", 0.8796, 0.8362, 0.6902], ["O", 0.3991, 0.4122, 0.9214], ["Ga", 0.9819, 0.339, 0.9464], ["O", 0.3385, 0.6996, 0.9652], ["O", 0.8338, 0.597, 0.87], ["Nb", 0.8708, 0.5037, 0.9036], ["O", 0.2629, 0.5949, 0.5805], ["Nb", 0.6094, 0.8875, 0.7003], ["Nb", 0.8186, 0.5361, 0.6047], ["Ga", 0.5344, 0.7529, 0.6082], ["O", 0.316, 0.7907, 0.923], ["O", 0.0854, 0.4492, 0.7998], ["O", 0.6775, 0.3449, 0.5838], ["O", 0.8307, 0.187, 0.9632], ["Nb", 0.9455, 0.796, 0.9446], ["O", 0.0701, 0.2287, 0.867], ["Nb", 0.4374, 0.6423, 0.8559], ["O", 0.2095, 0.5018, 0.6663], ["O", 0.0227, 0.9083, 0.883], ["O", 0.9499, 0.6833, 0.6245], ["O", 0.1623, 0.2994, 0.5815], ["Ga", 0.9426, 0.781, 0.8578], ["O", 0.0007, 0.0902, 0.6314], ["Ga", 0.6559, 0.1529, 0.9479], ["O", 0.4936, 0.8105, 0.874], ["Nb", 0.257, 0.5721, 0.8022], ["O", 0.3685, 0.009, 0.8326], ["O", 0.2782, 0.1898, 0.8593], ["O", 0.3638, 0.153, 0.582], ["O", 0.672, 0.7564, 0.6282], ["O", 0.4431, 0.0775, 0.8868], ["Ga", 0.2464, 0.3332, 0.8503], ["O", 0.5932, 0.3131, 0.8529], ["Ga", 0.8708, 0.0845, 0.6551], ["O", 0.792, 0.635, 0.5796], ["O", 0.3149, 0.2656, 0.6249], ["Ga", 0.1731, 0.1019, 0.6434], ["O", 0.4256, 0.7424, 0.7167], ["O", 0.2204, 0.9651, 0.631], ["O", 0.6827, 0.4775, 0.913], ["Ga", 0.9964, 0.1534, 0.5976], ["O", 0.1374, 0.8172, 0.9636], ["Nb", 0.6969, 0.1851, 0.6092], ["O", 0.6392, 0.4794, 0.6254], ["O", 0.5885, 0.9951, 0.9217], ["Ga", 0.1574, 0.6649, 0.5945], ["Ga", 0.0916, 0.3859, 0.8862], ["O", 0.8394, 0.8371, 0.8374], ["O", 0.5163, 0.9911, 0.9664], ["Nb", 0.4061, 0.5872, 0.7342], ["Nb", 0.5896, 0.564, 0.9292], ["O", 0.1025, 0.3479, 0.9203], ["O", 0.9787, 0.0017, 0.5813], ["O", 0.7332, 0.0848, 0.6327], ["O", 0.6297, 0.2856, 0.9632], ["O", 0.7985, 0.9444, 0.6792], ["O", 0.556, 0.7399, 0.5747], ["O", 0.0461, 0.5126, 0.9635], ["O", 0.1289, 0.3078, 0.9653], ["O", 0.1639, 0.645, 0.6295], ["O", 0.6874, 0.5616, 0.8182], ["O", 0.8972, 0.8207, 0.7239], ["Nb", 0.2422, 0.8185, 0.8308], ["Nb", 0.2384, 0.2745, 0.9382], ["O", 0.2964, 0.4298, 0.7143], ["O", 0.7862, 0.7434, 0.9253], ["O", 0.9968, 0.5802, 0.6674], ["O", 0.2683, 0.7966, 0.6694], ["Nb", 0.6051, 0.606, 0.6519], ["Ga", 0.4302, 0.158, 0.8559], ["O", 0.5366, 0.7235, 0.8226], ["O", 0.3427, 0.5746, 0.7684], ["O", 0.7641, 0.7969, 0.7793]]}, "definitions": "The barrier for holes is the channel's valence edge less the insulator's, and that for electrons is the insulator's conduction edge less the channel's. By our own rule, the glass's valence edge passes over one filled level for every 20 anions, which in oxides usually puts it 0.2 to 0.7 eV under the highest, and with nitrogen can put it further. Its conduction edge passes over up to as many empty levels that are spread over fewer than ten atoms.", "run_times": ["r²SCAN and HSE06 on the channel's crystal (4 atoms): 11 s on 16 vCPUs (Intel Xeon).", "melt, quench and vibrations of the glass with PET-MAD, 6 runs (108 atoms): 2,127 to 2,762 s each on 4 vCPUs (AMD EPYC).", "r²SCAN relaxation of the glass in the DFT code, 6 runs (108 atoms): 172 to 820 s each on 16 vCPUs (AMD EPYC, Intel Xeon).", "levels of the glass in the DFT code, once with HSE06 and twice with dielectric-dependent PBE0, 6 runs (108 atoms): 312 to 695 s each on 16 vCPUs (AMD EPYC, Intel Xeon).", "melt and quench of the insulator on the channel with PET-MAD, 10 runs (291 atoms): 817 to 1,413 s each on 16 vCPUs (AMD EPYC, Intel Xeon).", "r²SCAN relaxation of the stack in the DFT code, 10 runs (381 atoms): 419 to 1,259 s each on 16 vCPUs (AMD EPYC, Intel Xeon)."]}